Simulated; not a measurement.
{"formula": "Co3Ti(PO4)4", "space_group": "Pm", "property": "orbital make-up of the electronic states", "method": {"name": "r²SCAN+U (U = 2.3 eV on Co and 1.4 eV on Ti), with Löwdin's projections of the states", "program": "our DFT code", "known_error": "In our tests on eleven compounds of Cr to Ni, VASP's U, which acts on other orbitals than our DFT code's, gave the d states 1 to 9 points more of the valence edge, in one made the lowest empty state another band's, and moved the d states' centre up by up to 0.4 eV and the anion's p down by up to 0.6 in the five where those were compared, while another choice of orbitals often changes a share by 10 to 60% of itself."}, "notes": ["Our DFT code projects the states on free atoms' orbitals, made orthogonal by Löwdin's method, and our own script averages over energy, so counts and shares are approximate.", "A shell's centre is the mean energy of the middle 80% of its filled states, over all its element's atoms, and its marks are the means around their 10% and 90% points. Its count includes its share of the bonds, so a formally empty shell has one too.", "What a shell has below the lowest energy that is counted, as in the 2s bands of N, O and F, is left out, so its count can be short.", "Energies are from the valence-band top, and states are counted down to −12 eV. A shell may have gaps between its marks, so its centre is a mean and needn't be a level. Weight in a distant band can pull a mark far out, and the centre too.", "The U lowers the filled states of the shell that it acts on and raises the empty ones, so these figures depend on its size.", "The shares of the highest filled and the lowest empty state are means over any states that are degenerate with them. Those within 0.3 eV can differ, since a flatter band nearby can outweigh that state.", "The rest of the states lies in shells that aren't named, such as most elements' outer s, or in no orbital, as between the atoms. Most metals' empty p shells aren't projected on, so their neighbours' counts and shares take in part of that weight.", "The remaining notes are on the crystal's structure and ground state.", "In our tests on oxides, the gap in r²SCAN with a U missed measured ones by 0.5 eV on average, and was about as often too wide as too narrow.", "r²SCAN+U can choose the wrong magnetic order, or give one to a crystal that really has none."], "caution": "The crystal's structure or ground state is in some doubt; see the notes after the results.", "structure": {"cell": {"a": 4.798, "b": 5.805, "c": 9.795, "beta": 91.22}, "sites": [["Co", "1a", 0, 0, 0], ["Co", "1a", 0.4038, 0, 0.4971], ["Co", "1b", 0.5221, 0.5, 0.0486], ["Ti", "1b", 0.9136, 0.5, 0.5501], ["P", "1a", 0.5546, 0, 0.1781], ["P", "1a", 0.8836, 0, 0.6831], ["P", "1b", 0.0693, 0.5, 0.8716], ["P", "1b", 0.3316, 0.5, 0.3665], ["O", "1a", 0.1921, 0, 0.6672], ["O", "1a", 0.2395, 0, 0.1509], ["O", "1a", 0.6189, 0, 0.3279], ["O", "1a", 0.8075, 0, 0.8348], ["O", "1b", 0.1216, 0.5, 0.7163], ["O", "1b", 0.2897, 0.5, 0.2143], ["O", "1b", 0.6406, 0.5, 0.4069], ["O", "1b", 0.7571, 0.5, 0.8896], ["O", "2c", 0.1791, 0.299, 0.4408], ["O", "2c", 0.2217, 0.2943, 0.9415], ["O", "2c", 0.6986, 0.207, 0.1031], ["O", "2c", 0.7378, 0.2098, 0.6097]], "relaxed_in": "r²SCAN+U (U = 2.3 eV on Co and 1.4 eV on Ti)", "starting_structure": "a calculated one from the Alexandria database"}, "values": {"filled_shells": {"Co 3d": {"electrons_per_atom": 6.9, "centre_eV": -4.45, "lower_mark_eV": -7.6, "upper_mark_eV": -0.9}, "Ti 3d": {"electrons_per_atom": 1.9, "centre_eV": -4.54, "lower_mark_eV": -7.8, "upper_mark_eV": -1.8}, "P 3p": {"electrons_per_atom": 1.0, "centre_eV": -5.96, "lower_mark_eV": -7.5, "upper_mark_eV": -3.1}, "O 2p": {"electrons_per_atom": 5.0, "centre_eV": -3.82, "lower_mark_eV": -7.4, "upper_mark_eV": -1.4}}, "shares_within_0.3_eV_of_the_valence_band_top_percent": {"Co 3d": 68, "O 2p": 28, "Ti 3d": 1, "P 3p": 1, "the rest": 1}, "shares_within_0.3_eV_of_the_conduction_band_bottom_percent": {"Co 3d": 80, "O 2p": 18, "P 3p": 1, "the rest": 1}, "shares_of_the_highest_filled_state_percent": {"Co 3d": 66, "O 2p": 30, "Ti 3d": 1, "P 3p": 1, "the rest": 1}, "shares_of_the_lowest_empty_state_percent": {"Co 3d": 82, "O 2p": 16, "P 3p": 1, "Ti 3d": 1, "the rest": 1}}, "ground_state": {"method": "r²SCAN+U", "program": "our DFT code", "energy_above_hull_meV_per_atom": 47, "magnetic_order": "antiferromagnetic", "kind_of_order_is_decided_in_this_method": false}, "notes_on_the_results": {"notes": ["The remaining notes are on the crystal's structure and ground state.", "Against the structure on which the magnetic orders were first compared, the lowest one's relaxation strains the crystal by up to 1.2% and shifts atoms by up to 0.08 Å.", "The electrons with a U may settle in several states, and this is the lowest that a search found in this cell."]}, "run_times": {"this_property": ["Our DFT code, r²SCAN+U single point with density of states (48 atoms, 90 k-points, 360-point k-mesh for the density of states, spin-polarised): 7.3 min on 16 vCPUs (AMD EPYC)."]}}